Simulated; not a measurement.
{"material": "P6₃/mmc V₂AlC(0001) on C2/m TaTe₂(20-1)", "family": "joints between two conductors", "design": {"substrate": "TaTe2", "film": "V2AlC", "fit": 1}, "method": "One abrupt interface between two stoichiometric slabs in vacuum, at 0 K, with the film strained to the substrate. Indices are on the axes of each space group's standard setting. Each crystal was relaxed beforehand in r²SCAN+rVV10 in VASP. The learned potential PET-MAD ranked its faces and endings, and with D3 chose the arrangement, and but for magnetic metals and some other magnets set the film's thinning and inner displacements and each slab's far face, which DFT holds as they are. r²SCAN+rVV10 in our DFT code (PAW, 480 eV, dipole correction) relaxed up to 6 Å on each side of the interface, and the same atoms of each slab alone, for up to three pairs of endings. The values are those of the pair with the highest work of separation less the cost of its two cuts, which is the potential's less what the bare slabs gain in DFT.", "check_against_measurements": {"summary": "The works were compared with published values for 30 pairs. The 6 pairs of solid elements, whose values rest on estimated surface energies, were 0.27 J/m² off (root mean square), but the 24 of a metal on a carbide, nitride or boride, mostly measured as liquid drops and then raised by 28% (the median by which the solid metals' calculated surface energies exceed their liquids' measured surface tensions), were 1.3 J/m² too high on average, and their differences hardly beat predicting none (1.15 against 1.26 J/m²). The work functions of 41 faces, nearly all of elements, were 0.31 eV off, and 0.11 eV too low on average. Works between other compounds, and the distance, are unchecked. About a fifth of the library was added after this comparison: most of its magnets, ordered alloys and semimetals, every crystal of over 24 atoms, and those with Pr, Nd or a noble gas.", "properties": {"work of separation": {"bar": "missed, with an error in a change of 1.18 J/m², against a bar of 0.45 and 1.44 for predicting no change", "least_change_taken_as_resolved": "1.45 J/m²"}, "contact potential": {"bar": "missed, with an error in a change of 0.41 eV, against a bar of 0.30 and 0.82 for predicting no change", "least_change_taken_as_resolved": "0.45 eV"}}}, "warnings": ["Nothing tests how far the two crystals would react in time, or whether this interface could be grown. Other faces, endings or oxygen contents can give very different values."], "substrate": {"formula": "TaTe2", "space_group": "C2/m", "lattice_lengths_A": [14.91, 3.671, 9.456], "face": "(20-1)", "cells_in_the_ending": 1, "outer_planes_before_relaxing": "Te₂, Te at 0.6 Å, Ta₃ at 2.0 Å", "on_the_relaxed_bare_face": "each element's outermost atom lies at a depth of 0.0 Å for Te and 1.9 Å for Ta", "bare_work_function_eV": 4.97}, "film": {"formula": "V2AlC", "space_group": "P6_3/mmc", "lattice_lengths_A": [2.88, 2.88, 13.097], "face": "(0001)", "cells_in_the_ending": 1, "outer_planes_before_relaxing": "V, C at 1.1 Å, V at 2.3 Å", "on_the_relaxed_bare_face": "each element's outermost atom lies at a depth of 0.0 Å for V, 1.1 Å for C and 4.5 Å for Al", "note": "The lattice lengths are the unstrained crystal's, and the bare levels the strained film's.", "bare_work_function_eV": 5.07}, "fit": "16 cells of V₂AlC(0001) on 3 of TaTe₂(20-1), with [2-1-10] along [010], in 106.6 Å² and 182 atoms; the film is strained by −3.0% and −4.4% in the plane and +1.9% along its normal", "values": {"work_of_separation_J_per_m2": 2.19, "shortest_distance_across_A": 2.57, "contact_potential_eV": 0.11}, "standard_errors": {}, "definitions": {"work_of_separation_J_per_m2": "The energy to part the interface into two relaxed slabs, with the film still strained.", "shortest_distance_across_A": "The shortest distance between an atom of the substrate and one of the film.", "contact_potential_eV": "The film's work function less the substrate's, on the bare faces that join."}, "search": ["the learned potential PET-MAD, with D3's dispersion, relaxed 32 placings of 2 pairs of endings, and has a work of separation of 2.69 J/m² for this one", "TaTe₂ ends, before relaxing and in one cell of its face, in Te₂, Te at 0.6 Å, Ta₃ at 2.0 Å", "V₂AlC ends, before relaxing and in one cell of its face, in V, C at 1.1 Å, V at 2.3 Å"], "other_endings": [], "bonding": "shortest distance across 2.57 Å (V–Te, the film's atom first); contacts within 1.17 times their covalent radii and 0.7 Å of both atoms' shortest: V–Te 20.6 per nm² at 2.57–3.16 Å", "structure": {"cell_A": [[-11.013, 0.0, 0.0], [-5.506, -9.676, 0.0], [0.0, 0.0, 38.4]], "symbols": "Te Te Te Ta Ta Ta Te Te Te Te Te Te Ta Ta Ta Te Te Te Te Te Te Ta Ta Ta Te Te Te Te Te Te Ta Ta Ta Te Te Te Te Te Te Ta Ta Ta Te Te Te Te Te Te Ta Ta Ta Te Te Te Al V C V Al V C V Al V C V Al V C V Al V C V Al V C V Al V C V Al V C V Al V C V Al V C V Al V C V Al V C V Al V C V Al V C V Al V C V Al V C V Al V C V Al V C V Al V C V Al V C V Al V C V Al V C V Al V C V Al V C V Al V C V Al V C V Al V C V Al V C V Al V C V Al V C V Al V C V Al V C V", "substrate_atoms": 54, "positions_from_the_learned_potential_A": [[-9.18, -1.12, 7.05], [-11.02, -4.2, 7.09], [-9.19, -7.53, 7.55], [-11.02, -0.44, 8.96], [-9.19, -3.22, 9.02], [-11.02, -5.98, 9.08], [-11.02, -8.56, 10.46], [-11.02, -2.24, 10.93], [-9.18, -5.3, 10.99], [-9.25, -7.59, 13.89], [-9.11, -0.97, 13.85], [-11.02, -4.25, 14.57], [-11.0, -6.85, 15.88], [-12.83, -9.65, 15.81], [-8.93, -2.76, 15.86], [-9.27, -5.28, 17.62], [-11.05, -8.64, 17.9], [-11.03, -2.12, 17.55], [-5.51, -1.12, 7.05], [-7.35, -4.2, 7.09], [-5.52, -7.53, 7.55], [-7.35, -0.44, 8.96], [-5.52, -3.22, 9.02], [-7.35, -5.98, 9.08], [-7.35, -8.56, 10.46], [-7.35, -2.24, 10.93], [-5.51, -5.3, 10.99], [-5.55, -7.47, 14.15], [-5.53, -1.01, 13.87], [-7.33, -4.36, 14.34], [-7.68, -6.77, 15.93], [-9.44, -9.61, 15.85], [-5.58, -2.78, 15.91], [-5.55, -5.39, 17.49], [-7.33, -8.75, 17.72], [-7.31, -2.01, 17.89], [-1.84, -1.12, 7.05], [-3.68, -4.2, 7.09], [-12.86, -7.53, 7.55], [-3.68, -0.44, 8.96], [-1.84, -3.22, 9.02], [-3.68, -5.98, 9.08], [-14.69, -8.56, 10.46], [-3.68, -2.24, 10.93], [-12.86, -5.3, 10.99], [-12.81, -7.53, 13.9], [-1.79, -0.85, 14.14], [-3.79, -4.41, 14.36], [-14.49, -6.88, 15.91], [-16.12, -9.58, 15.85], [-2.15, -2.87, 15.83], [-12.85, -5.34, 17.61], [-14.58, -8.67, 17.92], [-3.76, -2.02, 17.83], [-11.14, -8.73, 31.35], [-9.77, -9.54, 29.14], [-9.77, -7.93, 27.99], [-11.14, -8.74, 26.82], [-9.77, -9.56, 24.64], [-11.15, -8.74, 22.45], [-9.77, -7.93, 21.25], [-9.77, -9.55, 20.14], [-13.9, -8.73, 31.35], [-12.52, -9.54, 29.14], [-12.52, -7.93, 27.99], [-13.9, -8.74, 26.82], [-12.52, -9.56, 24.64], [-13.87, -8.73, 22.47], [-12.52, -7.93, 21.26], [-12.52, -9.55, 20.12], [-5.64, -8.73, 31.35], [-15.27, -9.54, 29.14], [-15.27, -7.93, 27.99], [-5.64, -8.74, 26.82], [-15.28, -9.56, 24.64], [-5.64, -8.72, 22.49], [-15.28, -7.92, 21.31], [-15.28, -9.53, 20.24], [-8.39, -8.73, 31.35], [-7.01, -9.54, 29.14], [-7.01, -7.93, 27.99], [-8.39, -8.74, 26.82], [-7.02, -9.56, 24.64], [-8.41, -8.73, 22.46], [-7.01, -7.91, 21.29], [-7.02, -9.51, 20.2], [-4.26, -1.48, 31.35], [-2.88, -2.29, 29.14], [-2.88, -0.68, 27.99], [-4.26, -1.49, 26.82], [-2.89, -2.3, 24.64], [-4.28, -1.47, 22.48], [-2.89, -0.67, 21.31], [-2.9, -2.29, 20.23], [-7.01, -1.48, 31.35], [-5.64, -2.29, 29.14], [-5.64, -0.68, 27.99], [-7.01, -1.49, 26.82], [-5.64, -2.3, 24.64], [-7.0, -1.47, 22.48], [-5.64, -0.67, 21.27], [-5.64, -2.3, 20.15], [-9.77, -1.48, 31.35], [-8.39, -2.29, 29.14], [-8.39, -0.68, 27.99], [-9.77, -1.49, 26.82], [-8.39, -2.3, 24.64], [-9.77, -1.49, 22.49], [-8.39, -0.67, 21.32], [-8.38, -2.29, 20.23], [-1.51, -1.48, 31.35], [-11.14, -2.29, 29.14], [-11.14, -0.68, 27.99], [-1.51, -1.49, 26.82], [-11.15, -2.3, 24.64], [-1.51, -1.48, 22.49], [-11.15, -0.68, 21.33], [-11.14, -2.28, 20.17], [-2.88, -3.9, 31.35], [-12.52, -4.71, 29.14], [-12.52, -3.1, 27.99], [-2.88, -3.91, 26.82], [-12.52, -4.72, 24.64], [-2.89, -3.92, 22.48], [-12.52, -3.1, 21.31], [-12.54, -4.72, 20.17], [-5.64, -3.9, 31.35], [-4.26, -4.71, 29.14], [-4.26, -3.1, 27.99], [-5.64, -3.91, 26.82], [-4.26, -4.72, 24.64], [-5.64, -3.91, 22.47], [-4.27, -3.11, 21.31], [-4.29, -4.72, 20.13], [-8.39, -3.9, 31.35], [-7.01, -4.71, 29.14], [-7.01, -3.1, 27.99], [-8.39, -3.91, 26.82], [-7.02, -4.72, 24.64], [-8.38, -3.92, 22.47], [-7.01, -3.1, 21.31], [-6.99, -4.72, 20.13], [-11.14, -3.9, 31.35], [-9.77, -4.71, 29.14], [-9.77, -3.1, 27.99], [-11.14, -3.91, 26.82], [-9.77, -4.72, 24.64], [-11.14, -3.92, 22.47], [-9.77, -3.1, 21.31], [-9.74, -4.72, 20.17], [-12.52, -6.31, 31.35], [-11.14, -7.13, 29.14], [-11.14, -5.52, 27.99], [-12.52, -6.33, 26.82], [-11.15, -7.14, 24.64], [-12.52, -6.33, 22.46], [-11.14, -5.51, 21.27], [-11.14, -7.13, 20.14], [-4.26, -6.31, 31.35], [-13.9, -7.13, 29.14], [-13.9, -5.52, 27.99], [-4.26, -6.33, 26.82], [-13.9, -7.14, 24.64], [-4.26, -6.32, 22.46], [-13.91, -5.51, 21.29], [-13.91, -7.11, 20.14], [-7.01, -6.31, 31.35], [-5.64, -7.13, 29.14], [-5.64, -5.52, 27.99], [-7.01, -6.33, 26.82], [-5.64, -7.14, 24.64], [-7.02, -6.32, 22.46], [-5.64, -5.51, 21.29], [-5.63, -7.1, 20.14], [-9.77, -6.31, 31.35], [-8.39, -7.13, 29.14], [-8.39, -5.52, 27.99], [-9.77, -6.33, 26.82], [-8.39, -7.14, 24.64], [-9.77, -6.33, 22.45], [-8.38, -5.52, 21.28], [-8.37, -7.12, 20.11]], "relaxed_positions_A": [[-9.18, -1.12, 7.05], [-11.02, -4.2, 7.09], [-9.19, -7.53, 7.55], [-11.02, -0.44, 8.96], [-9.19, -3.22, 9.02], [-11.02, -5.98, 9.08], [-11.02, -8.56, 10.46], [-11.02, -2.24, 10.93], [-9.18, -5.3, 10.99], [-9.28, -7.6, 13.89], [-9.1, -1.05, 13.81], [-11.04, -4.28, 14.61], [-11.07, -6.93, 15.88], [-12.82, -9.69, 15.8], [-8.93, -2.77, 15.85], [-9.3, -5.45, 17.69], [-11.05, -8.68, 17.9], [-11.03, -2.2, 17.57], [-5.51, -1.12, 7.05], [-7.35, -4.2, 7.09], [-5.52, -7.53, 7.55], [-7.35, -0.44, 8.96], [-5.52, -3.22, 9.02], [-7.35, -5.98, 9.08], [-7.35, -8.56, 10.46], [-7.35, -2.24, 10.93], [-5.51, -5.3, 10.99], [-5.54, -7.52, 14.21], [-5.52, -1.05, 13.83], [-7.32, -4.41, 14.38], [-7.74, -6.81, 15.94], [-9.48, -9.66, 15.86], [-5.59, -2.75, 15.89], [-5.57, -5.44, 17.72], [-7.34, -8.79, 17.7], [-7.31, -2.1, 17.9], [-1.84, -1.12, 7.05], [-3.68, -4.2, 7.09], [-12.86, -7.53, 7.55], [-3.68, -0.44, 8.96], [-1.84, -3.22, 9.02], [-3.68, -5.98, 9.08], [-14.69, -8.56, 10.46], [-3.68, -2.24, 10.93], [-12.86, -5.3, 10.99], [-12.82, -7.61, 13.84], [-1.8, -0.84, 14.13], [-3.75, -4.45, 14.48], [-14.41, -6.98, 15.89], [-16.04, -9.68, 15.86], [-2.12, -2.8, 15.84], [-12.87, -5.47, 17.65], [-14.59, -8.69, 17.93], [-3.78, -2.07, 17.84], [-11.15, -8.76, 31.36], [-9.78, -9.57, 29.15], [-9.78, -7.96, 27.99], [-11.15, -8.77, 26.82], [-9.78, -9.59, 24.65], [-11.16, -8.77, 22.42], [-9.78, -7.96, 21.23], [-9.78, -9.59, 20.1], [-13.91, -8.76, 31.36], [-12.53, -9.57, 29.15], [-12.53, -7.96, 27.99], [-13.91, -8.77, 26.82], [-12.53, -9.59, 24.65], [-13.89, -8.76, 22.46], [-12.53, -7.97, 21.23], [-12.56, -9.59, 20.03], [-5.65, -8.76, 31.36], [-15.28, -9.57, 29.15], [-15.28, -7.96, 27.99], [-5.65, -8.77, 26.82], [-15.29, -9.59, 24.65], [-5.65, -8.75, 22.48], [-15.28, -7.95, 21.3], [-15.29, -9.57, 20.24], [-8.4, -8.76, 31.36], [-7.02, -9.57, 29.15], [-7.03, -7.96, 27.99], [-8.4, -8.77, 26.82], [-7.03, -9.59, 24.65], [-8.41, -8.75, 22.46], [-7.03, -7.94, 21.28], [-7.04, -9.56, 20.21], [-4.27, -1.5, 31.36], [-2.89, -2.32, 29.15], [-2.9, -0.71, 27.99], [-4.27, -1.52, 26.82], [-2.9, -2.33, 24.65], [-4.29, -1.51, 22.48], [-2.91, -0.69, 21.33], [-2.91, -2.31, 20.25], [-7.02, -1.5, 31.36], [-5.65, -2.32, 29.15], [-5.65, -0.71, 27.99], [-7.02, -1.52, 26.82], [-5.65, -2.33, 24.65], [-7.01, -1.51, 22.47], [-5.66, -0.7, 21.24], [-5.65, -2.31, 20.12], [-9.78, -1.5, 31.36], [-8.4, -2.32, 29.15], [-8.4, -0.71, 27.99], [-9.78, -1.52, 26.82], [-8.4, -2.33, 24.65], [-9.78, -1.51, 22.5], [-8.39, -0.7, 21.32], [-8.4, -2.31, 20.24], [-1.52, -1.5, 31.36], [-11.15, -2.32, 29.15], [-11.16, -0.71, 27.99], [-1.52, -1.52, 26.82], [-11.16, -2.33, 24.65], [-1.53, -1.51, 22.5], [-11.17, -0.7, 21.34], [-11.15, -2.3, 20.22], [-2.89, -3.92, 31.36], [-12.53, -4.73, 29.15], [-12.53, -3.12, 27.99], [-2.9, -3.93, 26.82], [-12.53, -4.75, 24.65], [-2.9, -3.94, 22.48], [-12.53, -3.12, 21.32], [-12.54, -4.74, 20.19], [-5.65, -3.92, 31.36], [-4.27, -4.73, 29.15], [-4.27, -3.12, 27.99], [-5.65, -3.93, 26.82], [-4.27, -4.75, 24.65], [-5.65, -3.94, 22.47], [-4.29, -3.13, 21.31], [-4.29, -4.73, 20.13], [-8.4, -3.92, 31.36], [-7.02, -4.73, 29.15], [-7.03, -3.12, 27.99], [-8.4, -3.93, 26.82], [-7.03, -4.75, 24.65], [-8.39, -3.95, 22.48], [-7.01, -3.12, 21.3], [-7.01, -4.73, 20.12], [-11.15, -3.92, 31.36], [-9.78, -4.73, 29.15], [-9.78, -3.12, 27.99], [-11.15, -3.93, 26.82], [-9.78, -4.75, 24.65], [-11.16, -3.94, 22.49], [-9.78, -3.13, 21.33], [-9.77, -4.73, 20.19], [-12.53, -6.34, 31.36], [-11.15, -7.15, 29.15], [-11.16, -5.54, 27.99], [-12.53, -6.35, 26.82], [-11.16, -7.17, 24.65], [-12.53, -6.36, 22.46], [-11.16, -5.55, 21.29], [-11.16, -7.15, 20.11], [-4.27, -6.34, 31.36], [-13.91, -7.15, 29.15], [-13.91, -5.54, 27.99], [-4.27, -6.35, 26.82], [-13.91, -7.17, 24.65], [-4.27, -6.34, 22.46], [-13.92, -5.54, 21.28], [-13.91, -7.14, 20.11], [-7.02, -6.34, 31.36], [-5.65, -7.15, 29.15], [-5.65, -5.54, 27.99], [-7.02, -6.35, 26.82], [-5.65, -7.17, 24.65], [-7.03, -6.35, 22.44], [-5.65, -5.54, 21.28], [-5.64, -7.13, 20.13], [-9.78, -6.34, 31.36], [-8.4, -7.15, 29.15], [-8.4, -5.54, 27.99], [-9.78, -6.35, 26.82], [-8.4, -7.17, 24.65], [-9.77, -6.36, 22.45], [-8.39, -5.55, 21.27], [-8.4, -7.15, 20.05]], "largest_force_eV_per_A": 0.013}, "run_times": ["structure search with the learned potential PET-MAD and D3 (182 atoms): 322 s on 16 vCPUs (AMD EPYC).", "r²SCAN+rVV10 relaxation of a slab in our DFT code, 3 runs (54 to 182 atoms): 58 to 728 s each on 16 vCPUs (AMD EPYC, Intel Xeon).", "r²SCAN+rVV10 single point of a slab in our DFT code (182 atoms): 256 s on 60 vCPUs (Intel Xeon).", "r²SCAN+rVV10 single point of a slab in our DFT code, 2 runs (54 to 128 atoms): 38 to 55 s each on 16 vCPUs (AMD EPYC)."]}